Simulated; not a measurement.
{"formula": "ScMnPt2", "space_group": "I4/mmm", "property": "magnetocrystalline anisotropy and orbital moments", "method": {"name": "r²SCAN with spin–orbit coupling, in the projected form, by second variation, summed by tetrahedra", "program": "dft", "known_error": "On 20 ferromagnetic metals in our tests, given their measured structures and orders, it had the measured easy direction for 16 and the anisotropy constant within a factor of two for 10, but another order can reverse its sign. r²SCAN has no unique form for spins that can tilt. On 60 random magnets with small cells, in the DFT code but with smearing, older PAW data and coarser k-meshes, the spin–orbit part in its multicollinear form, which we trust less, differed from the projected form's by a median of 21%, and had the other sign for 6. In the projected form, second variation came within 10% of self-consistent runs for 56 of the 58 of those that had both."}, "notes": ["The anisotropy field is 2K/M, the magnetic hardness is √(K/μ₀M²), and the bound on the energy product is for a coercivity as large as that field.", "With so heavy an element, second variation can be a third off a self-consistent result.", "The anisotropy is for 0 K, and includes the dipolar energy. We haven't tested the orbital moments against measurements.", "The remaining notes are on the crystal's structure and ground state.", "r²SCAN can give a metal moments that are too large, or that the real one lacks, and can choose the wrong order."], "values": {"anisotropy_constant_MJ_per_m3": 0.61, "anisotropy_energy_meV_per_magnetic_atom": 0.25, "easy_axis": "c", "direction_is_clear_of_the_k_point_error": true, "anisotropy_field_T": 1.9, "magnetic_hardness_parameter": 1.08, "bound_on_the_energy_product_kJ_per_m3": 132, "spin_magnetisation_T": 0.82, "orbital_moments_μB": {"spins along c": {"Mn": 0.02, "Pt": 0.042}, "spins along a": {"Mn": 0.013, "Pt": 0.033}}}, "structure": {"cell": {"a": 4.183, "c": 7.37}, "sites": [["Sc", "2a", 0, 0, 0], ["Mn", "2b", 0, 0, 0.5], ["Pt", "4d", 0, 0.5, 0.25]], "relaxed_in": "r²SCAN", "starting_structure": "a calculated one from the Alexandria database"}, "ground_state": {"method": "r²SCAN", "program": "dft", "energy_above_hull_meV_per_atom": 35, "magnetic_order": "ferromagnetic"}, "notes_on_the_results": {"notes": ["Spin–orbit coupling is added to the collinear state by second variation. In r²SCAN the spin moments within atomic spheres are Mn 4.16, Pt 0.17 μB.", "The easy axis is c. Spins at right angles to it, along a, cost 0.247 meV per magnetic atom more, so K = 0.61 MJ/m³, to within about 0.06 from the k-points and how they are summed.", "In meV per magnetic atom, the energy along a less that along c is made of +0.246 from spin–orbit coupling in second variation with smearing, +0.001 from removing the smearing and +0.001 from the dipolar fields between the atoms (without a sample's shape). Half the change in each element's spin–orbit energy is Sc −0.025, Mn −0.031, Pt +0.158. That splits what two elements cause together equally between them, and would add up to the first part if second order were exact. Here the shares add up to +0.102, which is far from it, so they are at best a rough guide to which element causes the anisotropy.", "Orbital moments are means over a site's atoms, projected on orthogonalised (Löwdin) atomic orbitals, in second variation, and positive where parallel to the atom's spin.", "The dipolar part is summed over the spin density of the run without spin–orbit coupling. It leaves out each atom's field on itself, taking an atom to be all the points that lie nearest to it.", "In its projected form, r²SCAN sees the spin density only along the direction that is being tested, so a tilt of the spins away from that direction has no exchange field.", "By the DFT code's own check, second variation's spin–orbit part may be off even in sign, through terms of higher order in the coupling or too coarse a k-mesh.", "The finest k-mesh has 16,200 points. The directions' energies are summed on it by tetrahedra, which have no smearing but converge more slowly with the k-mesh. The density, the spin and orbital moments and the elements' shares have a Gaussian smearing of 0.1 eV. The PAW data and the cutoff, of 627 eV, are the defaults of the DFT code.", "The remaining notes are on the crystal's structure and ground state.", "The crystal lies 35 meV per atom above another structure of this formula, one from OQMD in space group P4/mmm."]}, "run_times": {"this_property": ["r²SCAN single point (4 atoms, 600 k-points, spin-polarised): 10 s on 4 vCPUs (Intel Xeon).", "NumPy and SciPy, dipolar sum over the spin density: 2 s on 4 vCPUs (Intel Xeon).", "r²SCAN single point with force-theorem magnetic anisotropy, continued from the converged state, 2 runs (4 atoms, 600 k-points, spin-polarised): 78 s (4,800-point k-mesh for the non-self-consistent bands) and 2.6 min (16,200-point k-mesh for the non-self-consistent bands) on 4 vCPUs (Intel Xeon).", "Together these used 16 vCPU-minutes."]}}